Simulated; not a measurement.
{"material": "amorphous SiO₂/largely crystalline HfO₂ with an oxide layer of Ho", "family": "dipole layers between amorphous silica and largely crystalline hafnia", "design": {"dopant": "Ho", "codopant": null, "share": 50}, "added_cations_1e14_per_cm2": {"Ho": 7.26}, "method": "Learned potentials made this structure. NEP89 quenched the two films, and PET-MAD relaxed them, and then, with every mass set to 25 u, melted the middle of the stack at 5000 K, held it at 3200 K for 4.5 ps, cooled it to 1400 K in 9 ps and then to 100 K, and relaxed it. r²SCAN in our DFT code at 500 eV (PAW, Γ point, dipole correction) then relaxed it for up to 12 steps, towards 0.12 eV/Å. Atoms tagged 0 stayed where the potentials put them, and those tagged 2 moved as one body. The undoped stacks' and crystalline oxides' values were calculated beforehand in our DFT code, with the same PAW files. A threshold shift is the vacuum step of a blank, which is the same stack with a layer of HfO₂, less this stack's. The learned potential is poor for open 4f shells, so it melted Y in place of Ho, and only the DFT relaxation tells the two apart. There Ho is trivalent, with its 4f electrons held in the core, so their levels are left out of the gap.", "check_against_measurements": "This method missed its check: for six elements, differences between mean shifts were 0.32 V off, where 0.25 was allowed and predicting no change gives 0.44. That supports a large change's direction, and not its size. The other quantities are unchecked. No measured shift was compared for Ho.", "limits": "There is no silicon channel, gate metal or fixed charge, and the layer was put at the interface by hand. The potentials have no explicit long-range electrostatics. PET-MAD's energies favour large dipoles more than r²SCAN's do, so it probably exaggerates differences between layers. The slab's free faces can set its gap. The melt's height is fixed by an assumed volume for each oxide, which the added thickness mostly repeats.", "note": "This is one small glass. Its step scatters from glass to glass by 0.6 to 1.2 V, depending on the layer, so only the mean of many is a prediction. A state's shares are as our DFT code divides it among the atoms, and another division would give other shares.", "caution": "Some of these results are doubtful; see the notes after them.", "zero_of_the_shifts": "The blank only adds HfO₂ to HfO₂, which should shift nothing, yet its vacuum step lies 0.26 ± 0.05 V from that of the stack with no layer, for an unknown cause. So the zero of these shifts is unsure by about that much, and those from the blank were mostly more negative than the measured ones.", "threshold_shift_of_all_cells_V": {"mean": -0.288, "standard_error": 0.065, "cells": 128, "mean_from_the_stack_with_no_layer": -0.023}, "r2SCAN": {"vacuum_step_hafnia_less_silica_eV": -2.138, "slab_gap_eV": 3.813, "highest_filled_state_shares": {"Si": 0.02, "O": 0.94, "Hf": 0.02, "Ho": 0.03}, "lowest_empty_state_shares": {"Si": 0.0, "O": 0.4, "Hf": 0.6, "Ho": 0.0}, "threshold_shift_V": 0.532, "largest_force_left_eV_per_angstrom": 0.231, "dopants": {"Ho": {"effective_coordination_number": 5.46, "oxygen_bond_angstrom": 2.262, "share_of_its_oxygens_on_Si": 0.48, "share_of_its_oxygens_on_Hf": 0.55}}, "Si_O_Si_bridges": 43, "oxygens_on_one_Si": 11, "O_O_bonds": 0}, "structure_from_the_learned_potentials": {"cell_angstrom": [10.5, 10.5, 29.0], "elements": "Si Si O O Si O O Si O Si Si Si O O O O Si Si O O O O Si O O O O O Si O Si O O O O O Si O Si O Si O O O O O O O O O Si O Si Si Si Si O Si O O O O O Si Si O O O O O O Si O Hf O Hf O O O O O O O O O Hf O Hf Hf O O O O O O Hf Hf O Hf Hf O O O O O O Hf Hf O Hf Hf Hf O O Hf O Hf O O Hf O Hf O O Hf Hf O Hf O O O O O O Hf O O O O Hf O Hf O O Ho O O O Ho Ho Ho O O O O Ho O O O Ho Ho Ho O O", "tags": "01100001000110100010110101011010010101101011100000010111000111101101010122212111112121121221121211112112222111212221222222221211222111221122111111111111111111111111", "positions_angstrom": [[4.136, 7.156, 6.21], [7.486, 0.415, 11.436], [7.81, 1.886, 10.749], [8.192, 3.64, 8.528], [0.783, 10.255, 5.862], [3.46, 0.611, 8.894], [5.888, 6.121, 8.428], [3.019, 5.642, 12.202], [10.328, 5.417, 7.806], [1.398, 2.364, 6.355], [1.23, 7.497, 5.781], [5.769, 7.178, 11.845], [8.218, 9.674, 10.63], [1.045, 3.868, 5.931], [2.516, 2.809, 9.849], [9.166, 0.664, 8.727], [3.33, 0.616, 7.286], [4.938, 7.411, 8.825], [4.039, 6.858, 12.581], [4.761, 0.127, 6.747], [3.022, 4.426, 13.251], [7.602, 3.849, 13.709], [5.347, 4.935, 7.406], [3.364, 0.88, 11.511], [4.253, 4.158, 8.315], [5.731, 8.531, 12.806], [7.31, 9.97, 6.962], [1.178, 6.609, 9.843], [8.663, 8.108, 10.59], [4.71, 5.647, 6.09], [8.493, 3.217, 10.108], [0.608, 2.029, 7.736], [0.932, 1.259, 5.226], [1.043, 0.684, 10.0], [3.703, 7.352, 7.768], [3.417, 5.093, 10.712], [5.804, 9.42, 7.031], [4.936, 2.912, 10.667], [7.752, 5.007, 12.577], [8.168, 1.87, 6.581], [10.469, 1.547, 9.14], [9.794, 10.191, 6.458], [7.779, 0.249, 12.999], [5.839, 0.428, 11.238], [2.015, 8.763, 11.166], [0.265, 6.257, 5.337], [1.03, 7.616, 7.41], [5.348, 8.243, 5.963], [2.071, 10.156, 6.88], [5.714, 8.797, 8.534], [7.937, 3.423, 6.954], [10.07, 2.825, 10.038], [8.584, 0.428, 7.205], [2.568, 1.201, 10.099], [3.812, 3.788, 9.854], [1.067, 7.5, 11.194], [6.418, 3.913, 6.778], [10.377, 4.962, 6.244], [2.784, 7.264, 5.353], [4.873, 7.423, 10.435], [9.996, 7.89, 11.636], [8.235, 4.468, 11.108], [1.654, 0.082, 16.395], [0.256, 6.779, 8.575], [4.886, 1.652, 11.728], [7.377, 7.288, 11.127], [2.973, 2.084, 6.657], [9.386, 7.577, 9.182], [0.846, 8.879, 5.01], [8.792, 5.976, 13.371], [8.918, 4.305, 5.999], [2.119, 9.338, 15.425], [3.6, 0.3, 23.926], [10.22, 7.298, 22.462], [6.086, 2.049, 22.162], [8.8, 5.37, 19.777], [6.084, 5.548, 22.169], [4.68, 7.272, 20.416], [2.349, 7.264, 19.305], [9.977, 3.755, 20.431], [0.629, 3.475, 16.054], [2.387, 1.929, 18.115], [0.835, 9.046, 22.17], [0.66, 5.754, 14.73], [0.833, 5.549, 22.175], [2.274, 4.662, 15.219], [10.176, 2.017, 18.305], [2.307, 2.049, 23.554], [5.989, 0.047, 18.393], [8.849, 3.797, 23.931], [8.81, 2.054, 21.966], [7.375, 8.86, 18.416], [10.057, 0.304, 20.305], [3.563, 2.056, 21.97], [7.613, 3.575, 19.414], [10.22, 3.798, 22.459], [3.667, 2.196, 19.773], [2.108, 5.302, 17.294], [1.058, 3.681, 18.019], [8.89, 2.08, 19.885], [6.085, 9.047, 22.167], [7.423, 5.946, 18.385], [2.324, 3.897, 19.716], [3.561, 9.046, 21.973], [3.598, 3.798, 23.928], [8.807, 5.547, 21.974], [2.306, 5.547, 23.559], [3.502, 8.914, 19.875], [5.103, 2.082, 18.282], [8.874, 9.206, 19.759], [2.306, 9.047, 23.557], [0.871, 0.361, 18.293], [8.849, 0.301, 23.921], [8.847, 7.298, 23.932], [7.555, 9.047, 23.555], [10.212, 9.151, 18.216], [10.223, 0.299, 22.454], [6.408, 3.797, 23.98], [3.558, 5.547, 21.972], [7.557, 2.049, 23.551], [3.598, 7.297, 23.927], [4.973, 0.299, 22.456], [6.41, 0.3, 23.98], [1.158, 3.797, 23.986], [3.498, 5.588, 19.842], [7.555, 5.547, 23.557], [2.132, 10.355, 19.674], [6.173, 4.216, 18.115], [1.16, 0.299, 23.98], [1.157, 7.3, 23.99], [6.407, 7.299, 23.983], [10.178, 5.134, 18.377], [4.733, 0.303, 20.245], [6.696, 4.105, 16.281], [4.969, 3.798, 22.455], [8.809, 9.044, 21.972], [4.807, 3.835, 20.299], [9.574, 7.288, 20.146], [0.835, 2.05, 22.167], [4.97, 7.296, 22.456], [8.42, 8.768, 15.302], [7.704, 7.617, 16.836], [7.601, 0.538, 19.576], [1.352, 8.975, 14.063], [3.803, 1.215, 16.343], [3.635, 9.775, 14.927], [3.998, 5.703, 15.284], [2.098, 8.047, 16.414], [10.038, 7.589, 14.124], [5.34, 4.03, 14.344], [9.267, 4.605, 15.228], [4.459, 9.201, 18.146], [3.621, 3.076, 15.54], [6.206, 5.653, 12.513], [5.085, 2.065, 13.248], [0.663, 7.02, 17.769], [5.963, 0.344, 16.435], [6.025, 7.726, 15.927], [4.674, 5.537, 18.231], [6.632, 9.704, 14.491], [3.457, 9.072, 12.656], [4.132, 7.14, 16.775], [9.321, 6.561, 16.296], [1.554, 6.394, 12.283]]}, "structure_after_r2SCAN": {"cell_angstrom": [10.5, 10.5, 29.0], "elements": "Si Si O O Si O O Si O Si Si Si O O O O Si Si O O O O Si O O O O O Si O Si O O O O O Si O Si O Si O O O O O O O O O Si O Si Si Si Si O Si O O O O O Si Si O O O O O O Si O Hf O Hf O O O O O O O O O Hf O Hf Hf O O O O O O Hf Hf O Hf Hf O O O O O O Hf Hf O Hf Hf Hf O O Hf O Hf O O Hf O Hf O O Hf Hf O Hf O O O O O O Hf O O O O Hf O Hf O O Ho O O O Ho Ho Ho O O O O Ho O O O Ho Ho Ho O O", "tags": "01100001000110100010110101011010010101101011100000010111000111101101010122212111112121121221121211112112222111212221222222221211222111221122111111111111111111111111", "positions_angstrom": [[4.136, 7.156, 6.21], [7.501, 0.403, 11.335], [7.73, 1.878, 10.642], [8.192, 3.64, 8.528], [0.783, 10.255, 5.862], [3.46, 0.611, 8.894], [5.888, 6.121, 8.428], [3.084, 5.668, 12.161], [10.328, 5.417, 7.806], [1.398, 2.364, 6.355], [1.23, 7.497, 5.781], [5.978, 7.079, 11.804], [8.2, 9.647, 10.539], [1.045, 3.868, 5.931], [2.516, 2.822, 9.863], [9.166, 0.664, 8.727], [3.33, 0.616, 7.286], [4.938, 7.411, 8.825], [4.199, 6.782, 12.568], [4.761, 0.127, 6.747], [2.935, 4.374, 13.096], [7.949, 3.828, 13.669], [5.347, 4.935, 7.406], [3.404, 0.908, 11.495], [4.253, 4.158, 8.315], [5.967, 8.458, 12.68], [7.31, 9.97, 6.962], [1.173, 6.54, 9.833], [8.761, 8.126, 10.539], [4.71, 5.647, 6.09], [8.509, 3.182, 10.064], [0.608, 2.029, 7.736], [0.932, 1.259, 5.226], [1.062, 0.667, 9.998], [3.703, 7.352, 7.768], [3.463, 5.141, 10.657], [5.804, 9.42, 7.031], [4.959, 2.912, 10.621], [8.032, 4.983, 12.533], [8.168, 1.87, 6.581], [10.486, 1.518, 9.131], [9.794, 10.191, 6.458], [7.914, 0.302, 12.862], [5.827, 0.352, 11.208], [2.254, 8.722, 10.904], [0.265, 6.257, 5.337], [1.03, 7.616, 7.41], [5.348, 8.243, 5.963], [2.071, 10.156, 6.88], [5.714, 8.797, 8.534], [7.937, 3.423, 6.954], [10.075, 2.767, 10.057], [8.584, 0.428, 7.205], [2.576, 1.213, 10.097], [3.816, 3.797, 9.841], [1.203, 7.562, 11.091], [6.418, 3.913, 6.778], [10.377, 4.962, 6.244], [2.784, 7.264, 5.353], [4.997, 7.432, 10.45], [10.146, 8.02, 11.541], [8.315, 4.444, 11.037], [2.059, -0.056, 16.058], [0.256, 6.779, 8.575], [4.934, 1.653, 11.67], [7.554, 7.198, 11.07], [2.973, 2.084, 6.657], [9.426, 7.613, 9.124], [0.846, 8.879, 5.01], [9.222, 5.864, 13.193], [8.918, 4.305, 5.999], [2.513, 9.22, 15.066], [3.984, 0.082, 23.473], [10.604, 7.08, 22.01], [6.47, 1.831, 21.709], [9.157, 5.199, 19.325], [6.468, 5.33, 21.717], [4.986, 7.059, 19.973], [2.625, 7.152, 18.896], [10.454, 3.546, 19.897], [0.981, 3.35, 15.825], [2.661, 1.796, 17.731], [1.219, 8.828, 21.717], [1.08, 5.859, 14.928], [1.216, 5.331, 21.723], [2.626, 4.471, 15.084], [10.472, 1.766, 17.866], [2.691, 1.831, 23.101], [6.325, -0.132, 18.08], [9.232, 3.579, 23.478], [9.193, 1.836, 21.514], [7.703, 8.668, 18.127], [10.459, 0.099, 19.868], [3.946, 1.837, 21.517], [7.973, 3.406, 19.15], [10.604, 3.58, 22.006], [3.932, 1.926, 19.373], [2.494, 5.077, 17.283], [1.304, 3.468, 17.877], [9.223, 1.873, 19.453], [6.469, 8.829, 21.714], [7.708, 5.784, 18.09], [2.652, 3.627, 19.476], [3.944, 8.828, 21.521], [3.982, 3.58, 23.476], [9.19, 5.329, 21.521], [2.69, 5.329, 23.106], [3.83, 8.696, 19.457], [5.364, 1.811, 17.931], [9.288, 8.984, 19.336], [2.69, 8.829, 23.105], [1.232, 0.174, 17.918], [9.233, 0.083, 23.468], [9.231, 7.08, 23.48], [7.939, 8.828, 23.102], [10.61, 8.928, 17.792], [10.607, 0.08, 22.001], [6.791, 3.579, 23.527], [3.941, 5.329, 21.52], [7.941, 1.831, 23.098], [3.981, 7.079, 23.474], [5.357, 0.081, 22.003], [6.794, 0.082, 23.527], [1.541, 3.578, 23.533], [3.718, 5.404, 19.341], [7.939, 5.329, 23.104], [2.594, 10.318, 19.292], [6.446, 4.053, 17.955], [1.544, 0.081, 23.528], [1.541, 7.082, 23.537], [6.791, 7.081, 23.53], [10.374, 4.934, 17.792], [5.146, 0.062, 19.87], [6.925, 3.776, 16.14], [5.353, 3.58, 22.002], [9.193, 8.826, 21.519], [5.158, 3.625, 19.824], [9.977, 7.074, 19.732], [1.219, 1.832, 21.714], [5.354, 7.078, 22.004], [8.74, 8.728, 15.03], [8.003, 7.541, 16.491], [7.986, 0.344, 19.18], [1.652, 8.912, 13.762], [4.157, 1.061, 16.02], [4.002, 9.696, 14.539], [4.36, 5.504, 15.059], [2.562, 7.936, 16.063], [10.379, 7.509, 13.939], [5.735, 3.907, 14.291], [9.685, 4.496, 15.112], [4.828, 8.998, 17.76], [3.963, 2.954, 15.349], [6.47, 5.618, 12.555], [5.266, 2.052, 13.162], [1.025, 6.774, 17.179], [6.287, 0.188, 16.128], [6.366, 7.578, 15.527], [5.01, 5.429, 17.852], [6.902, 9.619, 14.285], [3.81, 9.06, 12.292], [4.541, 7.039, 16.432], [9.527, 6.472, 15.964], [1.649, 6.508, 12.263]]}, "notes_on_the_results": {"known_limit": "Where our DFT code holds a lanthanide's 4f shell in the core, it uses pslibrary's PAW files with an added f projector. That projector was set by agreement with VASP, so a repeat in VASP isn't wholly independent. "}, "run_times": ["melt and quench of 2 cells with the learned potential PET-MAD, 64 runs (164 atoms): 2,412 to 5,199 s each on 4 vCPUs (AMD EPYC, Intel Xeon).", "r²SCAN relaxation in our DFT code, 128 runs (164 atoms): 117 to 1,041 s each on 16 vCPUs (AMD EPYC, Intel Xeon).", "HSE06 single point in our DFT code, 4 runs (164 atoms): 493 to 879 s each on 16 vCPUs (AMD EPYC, Intel Xeon)."]}